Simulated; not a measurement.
{"formula": "Y2RhIrSi4", "space_group": "Amm2", "property": "optical response and colour of a metal", "method": {"name": "r²SCAN", "program": "dft", "known_error": "In our tests on 21 metals, its reflectance near 633 nm missed the measured one by 4 percentage points in the median, but by 19 to 28 in copper, TiN and AuAl₂, and in an earlier test by 38 in VN."}, "notes": ["The spectrum is that of independent particles, without local fields or spin–orbit coupling. The free electrons' damping isn't calculated, but taken as 0.1 eV. The transitions between bands are smeared by 0.1 eV, and their lifetimes, which would smooth peaks and dips, are left out.", "A reflectance is a flat surface's at normal incidence, and the colour is that of its mirror reflection in daylight. They and ε are means over polarisations. The film is free-standing and has that mean ε, and the sunlight is AM1.5G. The sphere is far smaller than the wavelength, and a value for a range is a mean over photon energy.", "The lowest plasmon is taken as the first energy at which ε₁ rises through zero with an ε₂ under 2, or under 5 if that zero is sharp. The strongest peak of energy loss can lie far higher. Over 8 eV ε₁ often grazes zero, so the plasmon can be many eV wide, and another zero could have counted. Its energy hasn't been tested against measurement."], "values": {"unscreened_plasma_energy_of_free_electrons_eV": 5.1, "least_unscreened_plasma_energy_over_polarisations_eV": 2.82, "polarisation_of_plasmon_and_onset": "along a", "lowest_plasmon_eV": 18.09, "interband_onset_eV": null, "reflectance_percent": {"450 nm": 42, "550 nm": 50, "633 nm": 53, "650 nm": 53}, "permittivity_at_633_nm": {"ε1": -1.9, "ε2": 14}, "interband_ε2": {"0.5 eV": 46, "0.75 eV": 34, "1 eV": 25, "1.25 eV": 18, "1.5 eV": 15, "2 eV": 13, "3 eV": 10, "5 eV": 7.7}, "plasmonic_quality_−ε1/ε2_at_633_nm": 0.14, "colour_CIELAB": {"L*": 76, "a*": -1, "b*": 8, "C*": 8}, "sunlight_absorbed_by_an_opaque_piece_percent": 42, "daylight_through_a_10_nm_film_percent": 34, "width_of_hyperbolic_range_eV": 0.0, "absorption_of_a_small_sphere_in_water_um2_per_um3": {"400 to 700 nm": 21, "700 to 1350 nm": 6.9}, "mean_interband_ε2_from_800_to_2500_nm": 26}, "structure": {"cell": {"a": 4.145, "b": 4.119, "c": 16.663}, "sites": [["Y", "2a", 0, 0, 0], ["Y", "2b", 0.5, 0, 0.2102], ["Rh", "2a", 0, 0, 0.7816], ["Ir", "2b", 0.5, 0, 0.428], ["Si", "2a", 0, 0, 0.3553], ["Si", "2a", 0, 0, 0.6422], ["Si", "2b", 0.5, 0, 0.5674], ["Si", "2b", 0.5, 0, 0.8536]], "relaxed_in": "r²SCAN", "starting_structure": "a calculated one from the Open Quantum Materials Database"}, "ground_state": {"method": "r²SCAN", "program": "dft", "energy_above_hull_meV_per_atom": 31, "magnetic_order": "none"}, "notes_on_the_results": {"notes": ["The free electrons' plasma energy is 5.10 eV (6.2 along a, 5.6 along b and 2.8 along c). The plasmon is given for light polarised along a, where the crystal conducts best. That polarisation's ε₁ first rises through zero at 3.20 eV, but with an ε₂ of 7.8 that is too damped to count as a plasmon. The lowest zero that is sharp, or has little loss, is the plasmon at 18.09 eV.", "For light polarised along a, the ε₂ of the transitions between bands is already over 1 at 0.3 eV, the lowest energy that is looked at, so no onset is given. A clear window, in which it stays under 1 just above the plasmon, is looked for only where the plasmon lies under 5 eV.", "At 633 nm, by axis, ε is −9.6 + 13i along a, −0.43 + 14i along b and 4.2 + 14i along c. Depending on the polarisation, it reflects 65% along a, 49% along b and 44% along c, a contrast of 21 points.", "The absorption of a small sphere of it in water has no strong, clear peak between 0.5 and 5 eV, but rises to 55 μm² per μm³ by 5 eV. The sphere's plasmon needs ε₁ near −3.5 and a small ε₂.", "From 4.32 eV to 7.20 eV, ε₁ is negative for one polarisation and positive for another, and that is the widest of several such stretches. But to count as hyperbolic it has to be larger in size than ε₂ in both, and no such range is 0.05 eV wide. Within that stretch it comes nearest at 5.86 eV, where ε is 0.89 + 7.0i along a, 1.7 + 7.9i along b and −1.6 + 7.8i along c."]}, "run_times": {"this_property": ["r²SCAN single point with independent-particle optics (8 atoms, 540 k-points, 270-point k-mesh for the optics, 101 bands, k·p interpolation between the k-points): 75 s on 4 vCPUs (AMD EPYC)."]}}